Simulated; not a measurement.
{"formula": "CaLa2Y3Te6", "space_group": "C2/m", "property": "plasma frequency and Fermi velocity", "method": {"name": "r²SCAN+rVV10", "program": "The DFT code and BoltzTraP2 26.3.1", "known_error": "In our tests on 28 metals, its plasma frequencies missed the measured ones by 13% in the median and were mostly too high, most of all in the magnets Fe and FeSn, at 1.7 and 2.6 times the measured."}, "notes": ["BoltzTraP2 interpolated the bands from 3554 irreducible k-points. The sums over the Fermi surface are at 300 K, without spin–orbit coupling. The plasma frequency is Drude's, unscreened. All electrons are taken to have one mean free path λ, which isn't calculated. Correlations that make electrons heavier are left out."], "structure": {"cell": {"a": 19.395, "b": 4.417, "c": 8.91, "beta": 103.53}, "sites": [["Ca", "2a", 0, 0, 0], ["La", "4i", 0.3284, 0, 0.6601], ["Y", "2c", 0, 0, 0.5], ["Y", "4i", 0.3291, 0, 0.1696], ["Te", "4i", 0.1601, 0, 0.5915], ["Te", "4i", 0.1653, 0, 0.0704], ["Te", "4i", 0.4967, 0, 0.2506]], "relaxed_in": "r²SCAN+rVV10", "starting_structure": "a calculated one from the Alexandria database"}, "values": {"plasma_frequency_eV": 3.32, "rms_fermi_velocity_1e5_m_per_s": 4.92, "resistivity_times_mean_free_path_1e-16_ohm_m2": 23.7, "lowest_plasma_frequency_eV": 2.51, "highest_plasma_frequency_eV": 3.93, "resistivity_times_mean_free_path_along_best_axis_1e-16_ohm_m2": 18.0, "resistivity_times_mean_free_path_along_worst_axis_1e-16_ohm_m2": 34.1}, "ground_state": {"method": "r²SCAN+rVV10", "program": "dft", "energy_above_hull_meV_per_atom": 17, "magnetic_order": "none"}, "notes_on_the_results": {"notes": ["The plasma frequency is 3.93 eV along b, 3.38 at 4° from c and 2.51 at 4° from the normal to the bc plane, with a root mean square of 3.32. On their own k-mesh, these sums have 0.54 states per eV and atom at the Fermi level.", "The resistivity times λ is 18.0 × 10⁻¹⁶ Ω m² along b, 23.8 at 6° from c and 34.1 at 6° from the normal to the bc plane, with a harmonic mean of 23.7."]}, "run_times": {"this_property": ["r²SCAN+rVV10 single point with band energies, 11 runs (12 atoms, 135 k-points): from 19 s (bands at 69 k-points) to 70 s (bands at 1,171 k-points) on 16 vCPUs (AMD EPYC), summing to 7.4 min.", "BoltzTraP2, band interpolation and Boltzmann transport, 4 runs (12 atoms, 7 bands): from 4 s (69 irreducible k-points) to 10 s (1,171 irreducible k-points) on 4 vCPUs (AMD EPYC), summing to 22 s.", "BoltzTraP2, band interpolation and Boltzmann transport (12 atoms, 7 bands, 3,554 irreducible k-points): 31 s on 32 vCPUs (AMD EPYC).", "Together these used 2.3 vCPU-hours."]}}